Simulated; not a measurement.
{"formula": "CrNi2", "space_group": "Immm", "property": "relaxed structure and formation energy", "method": {"name": "r²SCAN", "program": "dft", "known_error": "On magnetic metals in our tests, it missed measured formation enthalpies by 0.08 eV per atom and volumes by 2% on average. Its competing phases and elements may have used one too. Put on one zero, their energies agreed within 0.13 meV per atom in nine of ten, but about one magnetic run in fifty ended in another state."}, "notes": ["A learned potential took the relaxation's first steps, and DFT finished it. No distortion of lower symmetry was looked for, except any that an order of spins or orbitals brings, so the crystal may be unstable against one.", "The hull is built from a list of measured and predicted phases of these elements, in the same method. Most of those were relaxed by a learned potential and then loosely by DFT, which in a few left the potential's cell as it was.", "In our tests the cohesive energies of 22 transition metals missed by 0.4 eV per atom on average, and a compound carries its elements' errors in proportion.", "The states at the Fermi level are averaged over about 0.1 eV.", "The formation energy is relative to antiferromagnetic bcc Cr and ferromagnetic fcc Ni.", "The relaxed crystal is itself among the listed phases, one from the Materials Project.", "r²SCAN puts the magnetic metals Cr, Fe and Co too low in energy beside many of their compounds, so one that has been made can seem unstable, most of all where that element is among its competing phases. In our tests, the formation energies of CoSb, Co₂P, Zr₂Co, HfCo₂, FeGe, FeSi and Cr₃Si lay about 0.1 to 0.2 eV per atom above measured ones, but those of Pt's alloys with Cr or Fe (CrPt₃, FePt, FePt₃ and Fe₃Pt) lay about as far below.", "r²SCAN can give a metal moments that are too large, or that the real one lacks, and can choose the wrong order."], "caution": "Some of these results are doubtful; see the notes after them.", "values": {"formation_energy_eV_per_atom": 0.012, "energy_above_hull_meV_per_atom": 12, "cohesive_energy_eV_per_atom": 4.25, "band_gap_eV": 0.0, "states_at_fermi_level_per_eV_per_atom": 0.92, "unenhanced_sommerfeld_coefficient_mJ_per_K2_per_mol_of_atoms": 2.16, "density_g_per_cm3": 8.44, "volume_Å3_per_atom": 11.1, "magnetic_order": "antiferromagnetic", "kind_of_order_is_decided_in_this_method": true, "net_moment_μB_per_formula_unit": 0.0, "dimensions_of_bonding": 3, "is_polar": false, "nearest_neighbours_Å": {"Cr–Ni": 2.47}, "neighbours": {"Cr": "10 Ni (2 at 2.47 and 8 at 2.52 Å) and 2 Cr at 2.49 Å [cuboctahedron]", "Ni": "5 Cr (1 at 2.47 and 4 at 2.52 Å) and 7 Ni (6 at 2.49 and 1 at 2.53 Å) [cuboctahedron]"}, "lowest_mixture_of_other_formulas": [{"formula": "Ni", "share_of_atoms": 0.667}, {"formula": "Cr", "share_of_atoms": 0.333}], "energy_above_that_mixture_meV_per_atom": 12}, "structure": {"cell": {"a": 2.492, "b": 3.576, "c": 7.476}, "sites": [["Cr", "2a", 0, 0, 0], ["Ni", "4i", 0, 0, 0.3308]], "relaxed_in": "r²SCAN", "before_relaxation": {"source": "a calculated one from the Alexandria database", "space_group": "Immm", "cell": {"a": 2.475, "b": 3.571, "c": 7.423}, "sites": [["Cr", "2a", 0, 0, 0], ["Ni", "4i", 0, 0, 0.3339]]}}, "notes_on_the_results": {"notes": ["Learned potentials relaxed some other structures of this formula and put them higher, and DFT didn't calculate them, so one may still be lower. The nearest is in space group Fd-3m, and is estimated to lie about 45 meV per atom higher.", "In its magnetic order, a distortion shifts atoms by up to 0.01 Å, which is averaged out in the structure that is given."]}, "run_times": {"relaxation_and_ground_state": ["The learned potential PET-OMat, first guess at the structure, which DFT may not use (3 atoms): 11 s on 4 vCPUs (AMD EPYC).", "r²SCAN single point, 20 runs: from 6 s (3 atoms, 243 k-points, spin-polarised) to 21 s (6 atoms, 800 k-points, spin-polarised, light settings) on 4 vCPUs (AMD EPYC), summing to 4.2 min.", "r²SCAN single point, 16 runs (spin-polarised): from 6 s (6 atoms, 800 k-points, light settings) to 41 s (12 atoms, 1,920 k-points) on 16 vCPUs (AMD EPYC), summing to 3.9 min.", "r²SCAN relaxation, 6 runs (3 atoms, spin-polarised): from 12 s (1,125 k-points, 5 steps) to 29 s (1,125 k-points, 9 steps) on 4 vCPUs (AMD EPYC), summing to 2.2 min.", "r²SCAN relaxation, 8 runs (spin-polarised): from 10 s (6 atoms, 600 k-points, 5 steps) to 31 s (3 atoms, 6,561 k-points, 6 steps) on 16 vCPUs (AMD EPYC), summing to 2.6 min.", "r²SCAN single point with band energies (12 atoms, 1,920 k-points, bands at 292 k-points, spin-polarised): 44 s on 16 vCPUs (AMD EPYC).", "Together these used 2.4 vCPU-hours."]}}